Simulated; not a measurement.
{"formula": "SrCr(PO4)2", "space_group": "P-1", "property": "band gap", "method": {"name": "HSE06, without phonons or spin–orbit coupling", "program": "dft", "known_error": "In our tests on 44 magnetic insulators of 3d metals, HSE06 missed the measured gap, mostly an edge of absorption, by 0.7 eV on average, and was usually too wide."}, "notes": ["The least direct gap is taken within one spin.", "HSE06's band edges were sought on its k-mesh, at points where the ground state's bands lie at or near their edges, and where its own levels pointed to a narrower gap. So a place that symmetry doesn't fix is usually taken from those bands, and is only rough.", "HSE06 can hold up moments and open a false gap in a compound that is really a metal, as many with one d electron or a mixed valence are.", "Coordinates of k are in the reciprocal axes of the conventional cell.", "The remaining notes are on the crystal's structure and ground state.", "r²SCAN+U can choose the wrong magnetic order, or give one to a crystal that really has none."], "caution": "The crystal's structure or ground state is in some doubt; see the notes after the results.", "structure": {"cell": {"a": 5.379, "b": 6.861, "c": 9.007, "alpha": 107.97, "beta": 99.97, "gamma": 99.24}, "sites": [["Sr", "2i", 0.2836, 0.2519, 0.0391], ["Cr", "2i", 0.3554, 0.6526, 0.4291], ["P", "2i", 0.1337, 0.4576, 0.6927], ["P", "2i", 0.3885, 0.9603, 0.2425], ["O", "2i", 0.0424, 0.7559, 0.4233], ["O", "2i", 0.084, 0.4115, 0.3085], ["O", "2i", 0.127, 0.9376, 0.1392], ["O", "2i", 0.2518, 0.4845, 0.8638], ["O", "2i", 0.4141, 0.7441, 0.2668], ["O", "2i", 0.358, 0.5235, 0.6138], ["O", "2i", 0.398, -0.0274, 0.8316], ["O", "2i", 0.4215, 0.1249, 0.4124]], "relaxed_in": "r²SCAN+U (U = 1 eV on Cr)", "starting_structure": "a calculated one from the Materials Project"}, "values": {"band_gap_eV": 1.78, "gap_type": "indirect, but nearly direct", "valence_top_at": "zone-boundary point k = (0, 0.5, −0.5)", "conduction_bottom_at": "Γ", "least_direct_gap_eV": 1.79, "least_direct_gap_at": "near k = (0.03, −0.32, 0.45)", "sizes_of_the_largest_moments_within_atomic_spheres_μB": {"Cr": 1.72}}, "ground_state": {"method": "r²SCAN+U", "program": "dft", "energy_above_hull_meV_per_atom": 113, "band_gap_eV": 0.56, "magnetic_order": "ferromagnetic", "kind_of_order_is_decided_in_this_method": false}, "notes_on_the_results": {"notes": ["Both edges belong to the majority spin.", "The remaining notes are on the crystal's structure and ground state.", "The crystal's relaxation moved far from the starting structure.", "Another structure of this formula, one from OQMD in space group C2/m, lies 103 meV per atom below the crystal.", "The magnetic order is undecided, since the lowest states are too close to rank with confidence.", "The gap depends on the order: in r²SCAN+U and on the same k-points, another state, with opposed spins and no net moment, has a gap that is 0.05 eV wider."]}, "run_times": {"this_property": ["HSE06 single point with band energies (24 atoms, 30 k-points, bands at 7 k-points, spin-polarised): 53 s on 16 vCPUs (AMD EPYC)."]}}